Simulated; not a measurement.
{"formula": "Ag2Cr2RhS6", "space_group": "C2/m", "property": "magnetocrystalline anisotropy and orbital moments", "method": {"name": "r²SCAN with spin–orbit coupling, in the projected form, by second variation, summed by tetrahedra", "program": "dft", "known_error": "On 20 ferromagnetic metals in our tests, given their measured structures and orders, it had the measured easy direction for 16 and the anisotropy constant within a factor of two for 10, but another order can reverse its sign. r²SCAN has no unique form for spins that can tilt. On 60 random magnets with small cells, in the DFT code but with smearing, older PAW data and coarser k-meshes, the spin–orbit part in its multicollinear form, which we trust less, differed from the projected form's by a median of 21%, and had the other sign for 6. In the projected form, second variation came within 10% of self-consistent runs for 56 of the 58 of those that had both."}, "notes": ["The anisotropy field is 2K/M, the magnetic hardness is √(K/μ₀M²), and the bound on the energy product is for a coercivity as large as that field.", "The anisotropy is for 0 K, and includes the dipolar energy. We haven't tested the orbital moments against measurements.", "An element's sites are numbered as they come in the structure.", "The remaining notes are on the crystal's structure and ground state.", "r²SCAN can give a metal moments that are too large, or that the real one lacks, and can choose the wrong order."], "caution": "The crystal's structure or ground state is in some doubt; see the notes after the results.", "values": {"anisotropy_constant_MJ_per_m3": 0.31, "anisotropy_energy_meV_per_magnetic_atom": 0.21, "easy_axis": "[−0.23 0 1]", "hard_axis": "[1 0 0.30]", "direction_is_clear_of_the_k_point_error": true, "anisotropy_field_T": 2.9, "magnetic_hardness_parameter": 2.37, "bound_on_the_energy_product_kJ_per_m3": 14, "spin_magnetisation_T": 0.26, "orbital_moments_μB": {"spins along [−0.23 0 1]": {"Cr": -0.025, "Rh": 0.009, "S1": 0.012, "S2": 0.003}, "spins along b": {"Cr": -0.021, "Rh": 0.001, "S1": 0.0, "S2": 0.0}}}, "structure": {"cell": {"a": 6.046, "b": 10.164, "c": 7.361, "beta": 101.45}, "sites": [["Ag", "4g", 0, 0.1587, 0], ["Cr", "4h", 0, 0.3487, 0.5], ["Rh", "2c", 0, 0, 0.5], ["S", "4i", 0.368, 0, 0.6929], ["S", "8j", 0.1239, 0.1685, 0.3249]], "relaxed_in": "r²SCAN", "starting_structure": "a calculated one from the Alexandria database"}, "ground_state": {"method": "r²SCAN", "program": "dft", "energy_above_hull_meV_per_atom": 68, "magnetic_order": "ferromagnetic", "kind_of_order_is_decided_in_this_method": false}, "notes_on_the_results": {"notes": ["Spin–orbit coupling is added to the collinear state by second variation. In r²SCAN the spin moments within atomic spheres are Cr 2.54, S1 −0.13, S2 −0.08 μB.", "The easiest direction is [−0.23 0 1]. Spins along b cost 0.213 meV per magnetic atom more, and along [1 0 0.30], the hardest, 0.279. The barrier between the first two is K = 0.309 MJ/m³, to within about 0.051 from the k-points and how they are summed.", "In meV per magnetic atom, the energy along b less that along [−0.23 0 1] is made of +0.175 from spin–orbit coupling in second variation with smearing, +0.070 from removing the smearing and −0.032 from the dipolar fields between the atoms (without a sample's shape). Half the change in each element's spin–orbit energy is Ag −0.008, Cr +0.080, Rh +0.062, S +0.036. That splits what two elements cause together equally between them, and would add up to the first part if second order were exact.", "Orbital moments are means over a site's atoms, projected on orthogonalised (Löwdin) atomic orbitals, in second variation, and positive where parallel to the atom's spin.", "The dipolar part is summed over the spin density of the run without spin–orbit coupling. It leaves out each atom's field on itself, taking an atom to be all the points that lie nearest to it. With touching spheres as the atoms, it would be −0.031 meV per magnetic atom, in place of −0.032.", "In its projected form, r²SCAN sees the spin density only along the direction that is being tested, so a tilt of the spins away from that direction has no exchange field.", "The finest k-mesh has 1,536 points. The directions' energies are summed on it by tetrahedra, which have no smearing but converge more slowly with the k-mesh. The density, the spin and orbital moments and the elements' shares have a Gaussian smearing of 0.1 eV. The PAW data and the cutoff, of 528 eV, are the defaults of the DFT code.", "The remaining notes are on the crystal's structure and ground state.", "The magnetic order is undecided, since the lowest states are too close to rank with confidence.", "The ground state's bands, in r²SCAN, touch or overlap only slightly, and that functional can close a real gap."]}, "run_times": {"this_property": ["r²SCAN single point (11 atoms, 192 k-points, spin-polarised): 30 s on 8 vCPUs (Intel Xeon).", "NumPy and SciPy, dipolar sum over the spin density: 17 s on 8 vCPUs (Intel Xeon).", "r²SCAN single point with force-theorem magnetic anisotropy, continued from the converged state (11 atoms, 192 k-points, 1,536-point k-mesh for the non-self-consistent bands, spin-polarised): 5.8 min on 8 vCPUs (Intel Xeon).", "Together these used 52 vCPU-minutes."]}}